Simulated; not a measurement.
{"material": "amorphous SiO₂/largely crystalline HfO₂ with an oxide layer of Bi, at 3.6×10¹⁴ cations/cm²", "family": "thinner and thicker dipole layers between amorphous silica and largely crystalline hafnia", "design": {"dopant": "Bi", "codopant": null, "share": 50, "cations": 4}, "added_cations_1e14_per_cm2": {"Bi": 3.63}, "method": "Learned potentials made this structure. NEP89 quenched the two films, and PET-MAD relaxed them, and then, with every mass set to 25 u, melted the middle of the stack at 5000 K, held it at 3200 K for 4.5 ps, cooled it to 1400 K in 9 ps and then to 100 K, and relaxed it. r²SCAN at 500 eV (PAW, Γ point, dipole correction) then relaxed it for up to 12 steps, towards 0.12 eV/Å. Atoms tagged 0 stayed where the potentials put them, and those tagged 2 moved as one body. The undoped stacks' and crystalline oxides' values were calculated beforehand in the DFT code, with the same PAW files. A threshold shift is the vacuum step of a blank, which is the same stack with a layer of HfO₂, less this stack's. The blank's layer has as many cations as this one. What HSE06 adds to the blank is taken from a blank with eight. No cell was tested for whether bonds still join the silica to the hafnia.", "check_against_measurements": "At this dose the method failed its check. With La, Al and Y, mean shifts from the blank were 0.165 V off, where predicting no shift gives 0.166, though the three came out in the measured order. From the stack with no layer, which wasn't the check's zero, they were 0.05 V off. The measured values were interpolated or scaled from other doses, and the other elements and quantities are unchecked at this one. No measured shift was compared for Bi.", "limits": "There is no silicon channel, gate metal or fixed charge, and the layer was put at the interface by hand. The potentials have no explicit long-range electrostatics. PET-MAD's energies favour large dipoles more than r²SCAN's do, so it probably exaggerates differences between layers. The slab's free faces can set its gap. The melt's height is fixed by an assumed volume for each oxide, which the added thickness mostly repeats.", "note": "This is one small glass. Its step scatters from glass to glass by 0.6 to 1.2 V, depending on the layer, so only the mean of many is a prediction. A state's shares are as the DFT code divides it among the atoms, and another division would give other shares.", "zero_of_the_shifts": "The blank only adds HfO₂ to HfO₂, which should shift nothing, yet its vacuum step lies 0.21 ± 0.05 V from that of the stack with no layer, for an unknown cause. So the zero of these shifts is unsure by about that much, and those from the blank were mostly more negative than the measured ones.", "threshold_shift_of_all_cells_V": {"mean": -0.483, "standard_error": 0.069, "cells": 128, "mean_from_the_stack_with_no_layer": -0.269}, "r2SCAN": {"vacuum_step_hafnia_less_silica_eV": -1.555, "slab_gap_eV": 3.873, "highest_filled_state_shares": {"O": 0.85, "Si": 0.0, "Hf": 0.04, "Bi": 0.11}, "lowest_empty_state_shares": {"O": 0.46, "Si": 0.03, "Hf": 0.05, "Bi": 0.47}, "threshold_shift_V": 0.635, "largest_force_left_eV_per_angstrom": 0.051, "dopants": {"Bi": {"effective_coordination_number": 3.53, "oxygen_bond_angstrom": 2.169, "share_of_its_oxygens_on_Si": 0.5, "share_of_its_oxygens_on_Hf": 0.5}}, "Si_O_Si_bridges": 43, "oxygens_on_one_Si": 10, "O_O_bonds": 0}, "structure_from_the_learned_potentials": {"cell_angstrom": [10.5, 10.5, 28.0], "elements": "O Si O Si O O O O O O Si O Si O O O O Si O Si O O O Si O O Si O O O O Si Si Si O O Si O Si O O O O O O O Si Si Si O Si O Si Si O Si O O O O Si O Si Si O O O O O O Si O O Hf O O Hf Hf Hf Hf O Hf O O Hf O Hf Hf Hf Hf O Hf O O O Hf O O Hf Hf O O O O O O O O O O O Hf Hf O O O O O Hf O Hf Hf O Hf Hf O O O Hf O O O O O O O Hf O O O O O O O O Bi Bi Bi O Bi O O O O", "tags": "0111001110100100101001000110011000001110001100011101000001111011111110112112122221121222211112211221122221221212112122212112111222211211111212111111111111", "positions_angstrom": [[3.092, 1.121, 7.57], [1.004, 9.125, 10.568], [5.379, 5.819, 9.713], [6.46, 8.676, 11.002], [2.183, 6.984, 5.779], [3.866, 6.94, 7.82], [1.694, 2.357, 9.342], [10.302, 8.318, 9.762], [0.754, 0.861, 14.113], [9.058, 6.115, 8.488], [3.484, 8.759, 12.072], [5.565, 9.463, 7.412], [1.804, 0.98, 8.536], [0.247, 5.888, 10.47], [3.583, 2.873, 5.756], [0.832, 9.074, 6.418], [9.812, 2.978, 10.271], [8.568, 6.41, 6.978], [1.674, 10.23, 9.574], [7.041, 9.083, 7.974], [3.903, 4.361, 8.053], [8.079, 6.679, 17.108], [1.005, 6.893, 8.091], [4.42, 4.039, 6.539], [9.868, 6.897, 6.089], [5.819, 5.202, 12.382], [2.016, 0.981, 13.041], [9.535, 0.22, 5.41], [8.294, 2.97, 8.039], [1.205, 1.449, 11.708], [4.877, 8.916, 11.204], [8.001, 0.454, 5.942], [0.483, 0.132, 6.144], [3.167, 1.306, 5.965], [6.786, 10.088, 5.204], [8.024, 4.979, 6.355], [1.647, 5.444, 11.168], [8.962, 1.156, 12.491], [7.483, 0.977, 11.841], [7.524, 7.674, 7.22], [7.779, 2.079, 5.764], [0.487, 0.898, 7.591], [6.968, 8.958, 9.521], [7.305, 9.809, 11.823], [7.997, 10.326, 7.472], [5.934, 3.531, 6.746], [3.774, 6.914, 6.175], [8.269, 3.072, 9.732], [9.611, 0.757, 13.943], [2.311, 8.243, 11.037], [7.532, 3.424, 6.688], [1.624, 5.982, 12.688], [3.947, 5.738, 8.926], [5.308, 9.598, 5.815], [4.627, 8.132, 5.464], [0.841, 7.464, 6.567], [4.285, 0.281, 5.398], [7.532, 1.747, 10.383], [2.886, 10.137, 12.692], [0.227, 9.487, 11.945], [0.853, 2.644, 10.688], [4.343, 5.45, 5.711], [10.354, 6.79, 9.211], [6.441, 5.585, 10.93], [7.51, 4.436, 10.358], [0.367, 7.368, 14.395], [1.566, 3.872, 11.406], [2.85, 5.745, 10.123], [7.0, 7.146, 11.282], [1.712, 0.873, 5.333], [0.81, 5.78, 14.108], [6.239, 1.531, 12.688], [3.823, 3.146, 20.789], [6.868, 8.355, 16.925], [10.38, 3.328, 16.785], [9.024, 8.392, 22.743], [8.918, 3.732, 15.36], [10.321, 3.141, 22.371], [2.409, 8.394, 21.271], [5.073, 3.142, 22.373], [6.544, 10.142, 20.981], [6.62, 1.168, 17.345], [3.851, 7.747, 13.266], [9.073, 6.641, 20.786], [9.282, 10.135, 18.589], [9.023, 1.394, 22.743], [10.32, 6.641, 22.371], [10.322, 10.141, 22.372], [7.658, 1.392, 21.268], [1.392, 4.938, 17.24], [3.122, 8.394, 19.108], [3.782, 3.099, 18.694], [5.014, 4.533, 18.092], [9.073, 10.14, 20.786], [3.775, 8.395, 22.747], [6.793, 5.1, 17.367], [9.177, 9.747, 14.344], [3.774, 4.898, 22.747], [2.408, 4.895, 21.272], [3.909, 6.546, 18.649], [5.624, 6.924, 17.713], [0.965, 4.892, 22.794], [3.774, 1.395, 22.746], [9.024, 4.893, 22.744], [1.296, 6.644, 20.982], [7.764, 3.122, 17.244], [9.074, 3.142, 20.785], [6.217, 8.391, 22.791], [10.424, 1.502, 18.838], [6.546, 3.141, 20.983], [1.739, 5.124, 15.227], [5.072, 10.141, 22.372], [1.284, 1.378, 17.356], [7.978, 8.418, 19.067], [6.216, 1.391, 22.794], [2.498, 3.091, 17.15], [1.295, 3.142, 20.984], [1.295, 10.144, 20.983], [7.659, 4.892, 21.268], [7.892, 1.328, 19.109], [2.408, 1.393, 21.272], [9.399, 6.706, 18.658], [0.087, 6.47, 16.981], [7.658, 8.392, 21.268], [3.86, 10.233, 18.607], [10.436, 4.844, 18.855], [5.078, 1.562, 18.599], [3.823, 10.143, 20.788], [5.072, 6.641, 22.372], [6.544, 6.641, 20.981], [3.824, 6.645, 20.787], [2.702, 6.58, 17.149], [7.121, 4.702, 15.408], [0.966, 8.392, 22.795], [5.698, 1.669, 15.711], [2.547, 1.376, 19.143], [9.246, 3.175, 18.691], [2.655, 4.89, 19.135], [7.868, 4.929, 19.114], [0.966, 1.391, 22.796], [8.889, 1.867, 14.882], [6.216, 4.891, 22.793], [5.504, 9.752, 17.592], [6.39, 7.874, 15.055], [0.019, 10.384, 16.915], [5.147, 6.39, 14.179], [5.074, 2.671, 13.994], [9.427, 8.219, 13.007], [2.651, 10.416, 17.061], [1.132, 8.359, 16.602], [0.033, 8.437, 18.614], [3.091, 1.991, 13.674], [9.94, 4.861, 14.069], [7.936, 10.134, 17.016]]}, "structure_after_r2SCAN": {"cell_angstrom": [10.5, 10.5, 28.0], "elements": "O Si O Si O O O O O O Si O Si O O O O Si O Si O O O Si O O Si O O O O Si Si Si O O Si O Si O O O O O O O Si Si Si O Si O Si Si O Si O O O O Si O Si Si O O O O O O Si O O Hf O O Hf Hf Hf Hf O Hf O O Hf O Hf Hf Hf Hf O Hf O O O Hf O O Hf Hf O O O O O O O O O O O Hf Hf O O O O O Hf O Hf Hf O Hf Hf O O O Hf O O O O O O O Hf O O O O O O O O Bi Bi Bi O Bi O O O O", "tags": "0111001110100100101001000110011000001110001100011101000001111011111110112112122221121222211112211221122221221212112122212112111222211211111212111111111111", "positions_angstrom": [[3.092, 1.121, 7.57], [1.046, 9.117, 10.557], [5.384, 5.825, 9.703], [6.514, 8.668, 10.995], [2.183, 6.984, 5.779], [3.866, 6.94, 7.82], [1.699, 2.368, 9.325], [10.324, 8.298, 9.79], [0.835, 0.867, 14.067], [9.058, 6.115, 8.488], [3.54, 8.766, 12.036], [5.565, 9.463, 7.412], [1.804, 0.98, 8.536], [0.237, 5.841, 10.437], [3.583, 2.873, 5.756], [0.832, 9.074, 6.418], [9.828, 2.987, 10.266], [8.568, 6.41, 6.978], [1.684, 10.226, 9.553], [7.041, 9.083, 7.974], [3.903, 4.361, 8.053], [8.34, 6.855, 16.872], [1.005, 6.893, 8.091], [4.42, 4.039, 6.539], [9.868, 6.897, 6.089], [5.82, 5.21, 12.354], [2.089, 0.991, 12.989], [9.535, 0.22, 5.41], [8.294, 2.97, 8.039], [1.254, 1.446, 11.67], [4.937, 8.929, 11.183], [8.001, 0.454, 5.942], [0.483, 0.132, 6.144], [3.167, 1.306, 5.965], [6.786, 10.088, 5.204], [8.024, 4.979, 6.355], [1.649, 5.43, 11.117], [9.038, 1.137, 12.439], [7.552, 0.951, 11.806], [7.524, 7.674, 7.22], [7.779, 2.079, 5.764], [0.487, 0.898, 7.591], [7.012, 8.952, 9.517], [7.381, 9.785, 11.812], [7.997, 10.326, 7.472], [5.934, 3.531, 6.746], [3.774, 6.914, 6.175], [8.287, 3.064, 9.721], [9.693, 0.753, 13.894], [2.38, 8.262, 10.986], [7.532, 3.424, 6.688], [1.711, 6.079, 12.574], [3.947, 5.738, 8.926], [5.308, 9.598, 5.815], [4.627, 8.132, 5.464], [0.841, 7.464, 6.567], [4.285, 0.281, 5.398], [7.58, 1.716, 10.349], [2.954, 10.147, 12.655], [0.293, 9.485, 11.94], [0.867, 2.649, 10.676], [4.343, 5.45, 5.711], [10.355, 6.782, 9.208], [6.455, 5.581, 10.906], [7.513, 4.416, 10.348], [0.486, 7.459, 14.299], [1.571, 3.872, 11.419], [2.843, 5.736, 10.087], [7.033, 7.13, 11.264], [1.712, 0.873, 5.333], [0.932, 5.885, 13.995], [6.316, 1.512, 12.655], [4.095, 3.316, 20.568], [7.11, 8.52, 16.672], [10.597, 3.471, 16.58], [9.296, 8.562, 22.522], [9.067, 3.8, 15.194], [10.593, 3.311, 22.151], [2.681, 8.563, 21.05], [5.345, 3.311, 22.152], [6.816, 10.311, 20.76], [6.862, 1.325, 17.155], [3.909, 7.758, 13.233], [9.345, 6.81, 20.565], [9.534, 10.297, 18.378], [9.295, 1.564, 22.522], [10.592, 6.81, 22.15], [10.594, 10.31, 22.151], [7.93, 1.561, 21.047], [1.631, 5.084, 17.056], [3.368, 8.558, 18.863], [4.041, 3.259, 18.476], [5.259, 4.718, 17.902], [9.345, 10.31, 20.565], [4.047, 8.564, 22.526], [7.03, 5.287, 17.176], [9.236, 9.756, 14.311], [4.046, 5.068, 22.526], [2.68, 5.064, 21.051], [4.16, 6.703, 18.419], [5.892, 7.104, 17.519], [1.237, 5.062, 22.573], [4.046, 1.564, 22.525], [9.296, 5.063, 22.523], [1.568, 6.813, 20.762], [7.995, 3.298, 17.064], [9.346, 3.312, 20.564], [6.489, 8.56, 22.57], [10.686, 1.667, 18.629], [6.818, 3.311, 20.762], [1.916, 5.215, 15.052], [5.344, 10.31, 22.152], [1.528, 1.551, 17.129], [8.235, 8.579, 18.859], [6.488, 1.561, 22.573], [2.757, 3.252, 16.937], [1.567, 3.312, 20.763], [1.567, 10.313, 20.762], [7.931, 5.061, 21.047], [8.152, 1.497, 18.896], [2.68, 1.563, 21.051], [9.643, 6.878, 18.446], [0.372, 6.651, 16.82], [7.93, 8.562, 21.047], [4.108, 10.402, 18.374], [10.686, 4.996, 18.658], [5.334, 1.72, 18.418], [4.095, 10.313, 20.567], [5.344, 6.811, 22.151], [6.816, 6.811, 20.76], [4.096, 6.814, 20.566], [2.995, 6.7, 16.891], [7.303, 4.839, 15.223], [1.238, 8.562, 22.574], [5.869, 1.872, 15.584], [2.797, 1.545, 18.922], [9.504, 3.332, 18.483], [2.904, 5.052, 18.919], [8.127, 5.11, 18.898], [1.238, 1.561, 22.575], [9.006, 1.913, 14.802], [6.488, 5.06, 22.573], [5.748, 9.922, 17.356], [6.559, 7.964, 14.842], [0.273, 10.531, 16.72], [5.243, 6.448, 14.141], [5.138, 2.746, 13.842], [9.469, 8.222, 12.965], [2.916, 10.617, 16.824], [1.397, 8.53, 16.401], [0.291, 8.608, 18.414], [3.158, 2.005, 13.625], [10.073, 4.964, 13.932], [8.18, 10.293, 16.824]]}, "run_times": ["melt and quench of 2 cells with the learned potential PET-MAD, 64 runs (154 atoms): 1,754 to 5,091 s each on 4 vCPUs (AMD EPYC, Intel Xeon).", "r²SCAN relaxation, 128 runs (154 atoms): 95 to 1,143 s each on 16 vCPUs (AMD EPYC, Intel Xeon).", "HSE06 single point, 4 runs (154 atoms): 344 to 1,081 s each on 16 vCPUs (AMD EPYC, Intel Xeon)."]}